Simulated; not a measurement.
{"subject": "Diffusion of one Bi adatom on Fe(100)", "series": ["Adatoms on Fe(100), in which the adatom changes", "Bi adatoms on metals' bcc (100) faces, in which the substrate's metal changes"], "method": {"RPBE": "Plane-wave PAW in the DFT code, with a cutoff of 420 eV (the middle of a smooth one), 3 × 3 k-points centred on Γ, Gaussian smearing of 0.15 eV extrapolated to zero, and a dipole correction. Spin is collinear, with a free moment. Each site and saddle is converged to 0.03 eV/Å on DFT's own forces, and each saddle's DFT curvature along its path is negative or nearly zero, unless a doubt says otherwise. Forces had an SCF tolerance of 1e-6 eV an atom, which is looser than the default. Each energy had the default, and the program's search for lower electronic states. In a magnetic slab that search keeps the order of the slab's moments.", "r²SCAN+rVV10": "Converged in the same way at its own lattice constant (-0.2%), with a cutoff of 510 eV. Its points began at RPBE's, and it had no search of its own for other sites or paths.", "search": "The learned potential PET-OMat-S v1.0.0, corrected to this case's 25 RPBE points, proposed the structures. From 5 unlike places it found 1 site and traced 1 path between sites, and 2 exchanges with one surface atom, of which DFT followed the lowest if it came within about 0.6 eV of the hops. Every energy here is DFT's, but which sites a saddle joins, and the stability of each point in other directions, rest on that corrected potential.", "left_out": "The energies have no zero-point or thermal part, and no spin–orbit coupling. The cell is neutral, and the surface has no defects but those named."}, "known_errors": ["Against 87 measured barriers on flat faces, mostly of metals, r²SCAN+rVV10's median error is 26% (0.08 eV), more often too high than too low, which misses our mark of 20%. Between cases that share an adatom or a substrate and differ by over 0.1 eV, it has the right order in 169 of 186 pairs, with a mean error of 47% of the mean difference. The measurements have errors too, and those of different laboratories sometimes differ severalfold. On the 67 that all three have, the median errors are 25% in r²SCAN+rVV10, 26% in PBEsol and 19% in RPBE.", "Against 26 measured adsorption energies of metal atoms, nearly all on metals, r²SCAN+rVV10's median error is 26% (0.53 eV; always guessing the measured median gives 15%), and it binds too strongly in 21. That misses our mark of 10%.", "A harder search from other starts, begun on another potential, was made for 24 random cases of this sort. It changed none of 31 barriers by over 0.03 eV, and 2 more had a value in only one of the searches. Rearranged structures are only met by chance, and it met one over 0.1 eV below the usual search's lowest in 1 of those cases. In one its lowest site was 1.6 eV (20%) higher.", "In 15 random cases on flat metals, two more layers with a finer k-mesh and more vacuum changed barriers by a mean of 0.01 eV (2% of their mean size) and at most 0.03 eV, and adsorption energies by a mean of 0.04 eV (1% or less of their mean size) and at most 0.14 eV. In 1 case the larger cell gave no barrier. In one more the two cells' lowest sites were unlike structures, 2.8 eV apart.", "In 11 random cases on flat metals, a wider cell changed barriers by a mean of 0.01 eV (3% of their mean size) and at most 0.07 eV, and adsorption energies by a mean of 0.04 eV (1% of their mean size) and at most 0.11 eV. In one more the two cells' lowest sites were unlike structures, 1.1 eV apart."], "meanings": "An adsorption energy is from the clean slab and the free atom, and is negative where the atom binds. A barrier for hopping is the highest saddle on the lowest route that was found from the adatom's lowest site to a copy of it, less that site's energy. A structure counts as rearranged, and not as a site, if an atom of the slab has left its place, or if the adatom lies over 2 Å below where it would touch the slab from above (by covalent radii). In an exchange the adatom takes a surface atom's place, and that atom becomes the adatom. Its barrier also counts from the lowest site.", "energies_eV": {"barrier for hopping, in the easiest direction": {"RPBE": 0.676, "r²SCAN+rVV10": 1.008}, "barrier for exchange with a surface atom": {"RPBE": 1.1, "r²SCAN+rVV10": 1.461}, "adsorption energy": {"RPBE": -3.347, "r²SCAN+rVV10": -4.039}, "energy after an exchange, from the adatom's lowest site": {"RPBE": 1.034}}, "rates_per_second": {"about": "At 25, 100, 250 and 400 °C, for crossing one copy of that saddle from the site that its barrier counts from, by transition-state theory with no tunnelling or recrossing. Every method takes RPBE's prefactors, which treat the adatom alone, on a held slab, as a quantum harmonic oscillator. The prefactors haven't been checked against measurements, and an error of 0.1 eV in a barrier changes a rate 49-fold at 25 °C and 5.6-fold at 400 °C.", "hopping, in the easiest direction": {"prefactor": "2.4e12, 2.4e12, 2.4e12, 2.4e12 (from vibrations of 2.0, 2.0 and 2.7 THz at the site, and 1.5 and 3.1 THz across the saddle)", "RPBE": "9.0e0, 1.8e3, 7.4e5, 2.1e7", "r²SCAN+rVV10": "2.2e-5, 5.8e-2, 4.7e2, 6.8e4"}, "exchange with a surface atom": {"prefactor": "2.4e12, 2.4e12, 2.4e12, 2.4e12 (assumed to be that for hopping in the easiest direction, so these rates may be tenfold off or more)", "RPBE": "6.1e-7, 3.3e-3, 6.1e1, 1.4e4", "r²SCAN+rVV10": "4.8e-13, 4.4e-8, 2.0e-2, 2.8e1"}}, "routes_in_RPBE": {"barrier for hopping, in the easiest direction": "Routes of this height span the whole plane. On the corrected potential one of them has 1 move, of 2.9 Å, and advances by (-2.9, 0.0) Å.", "barrier for exchange with a surface atom": "On the corrected potential the Fe atom that is pushed out ends 4.4 Å from where the adatom was."}, "sites_and_saddles_in_RPBE": {"lowest site": {"place": "a fourfold hollow", "nearest_neighbours_A": "4 Fe at 2.77, 1 Fe at 3.11", "height_over_the_clean_slab's_outermost_atom_A": 1.75, "most_displaced_atom_of_the_slab": "Fe, by 0.15 Å", "adatom's_Bader_charge_e": -0.3, "adatom's_Hirshfeld_moment_muB_along_the_top_layer's": -0.08, "change_in_the_work_function_eV": 0.16, "atoms_around_the_adatom_A": "Bi 0.00 0.00 0.00; Fe 1.53 -1.53 -1.72; Fe -1.54 -1.53 -1.72; Fe 1.53 1.54 -1.72; Fe -1.53 1.54 -1.72; Fe 0.00 0.00 -3.11"}, "saddle of the hop": {"energy_over_the_lowest_site_eV": 0.676, "place": "a bridge", "nearest_neighbours_A": "2 Fe at 2.64", "height_over_the_clean_slab's_outermost_atom_A": 2.29, "most_displaced_atom_of_the_slab": "Fe, by 0.19 Å", "adatom's_Bader_charge_e": -0.21, "adatom's_Hirshfeld_moment_muB_along_the_top_layer's": -0.29, "change_in_the_work_function_eV": 0.17, "adatom's_rough_share_of_the_motion_along_the_path": 0.95, "atoms_around_the_adatom_A": "Bi 0.00 0.00 0.00; Fe 0.00 1.38 -2.24; Fe 0.00 -1.38 -2.24; Fe 2.68 1.39 -2.24; Fe 2.68 -1.39 -2.24; Fe -2.69 1.39 -2.24; Fe -2.69 -1.39 -2.24; Fe 1.41 0.00 -3.78; Fe -1.41 0.00 -3.78"}, "saddle of the exchange": {"energy_over_the_lowest_site_eV": 1.1, "nearest_neighbours_A": "1 Fe at 2.71, 1 Fe at 2.78, 2 Fe at 2.81, 1 Fe at 3.13, 1 Fe at 3.14", "height_over_the_clean_slab's_outermost_atom_A": 1.0, "most_displaced_atom_of_the_slab": "Fe, by 2.37 Å, with its neighbours 1 Fe at 2.38, 2 Fe at 2.40, 1 Fe at 2.61, 1 Bi at 2.71 Å", "adatom's_Bader_charge_e": -0.14, "adatom's_Hirshfeld_moment_muB_along_the_top_layer's": -0.05, "change_in_the_work_function_eV": 0.04, "adatom's_rough_share_of_the_motion_along_the_path": 0.54, "atoms_around_the_adatom_A": "Bi 0.00 0.00 0.00; Fe -1.91 -1.91 0.22; Fe 0.96 0.96 -2.43; Fe -0.51 2.56 -1.03; Fe 2.56 -0.51 -1.03; Fe -1.86 0.92 -2.35; Fe 0.92 -1.86 -2.35; Fe 2.36 2.36 -1.03; Fe -1.88 -1.88 -2.38; Fe -3.47 -0.53 -0.96; Fe -0.52 -3.47 -0.96; Fe -0.47 -0.47 -3.92"}, "end of the exchange": {"energy_over_the_lowest_site_eV": 1.034, "nearest_neighbours_A": "1 Fe at 2.69, 1 Fe at 2.81, 2 Fe at 2.92, 2 Fe at 2.94, 1 Fe at 3.07, 2 Fe at 3.19", "height_over_the_clean_slab's_outermost_atom_A": 0.75, "most_displaced_atom_of_the_slab": "Fe, by 2.77 Å, with its neighbours 1 Fe at 2.31, 2 Fe at 2.45, 1 Bi at 2.69 Å", "place": "in the place of the atom that it pushed out", "adatom's_Bader_charge_e": -0.12, "adatom's_Hirshfeld_moment_muB_along_the_top_layer's": -0.01, "change_in_the_work_function_eV": -0.03, "atoms_around_the_adatom_A": "Bi 0.00 0.00 0.00; Fe -1.84 -1.84 0.70; Fe 1.27 1.27 -2.16; Fe 2.81 -0.18 -0.78; Fe -0.18 2.81 -0.78; Fe 1.25 -1.59 -2.13; Fe -1.59 1.25 -2.13; Fe -1.58 -1.58 -2.11; Fe -0.26 -3.11 -0.68; Fe -3.11 -0.26 -0.68; Fe -0.17 -0.17 -3.64; Fe 2.70 2.70 -0.80; Fe 2.69 -3.03 -0.78; Fe -3.03 2.69 -0.78"}}, "clean_surface": {"work_function_eV": {"RPBE": 3.71, "r²SCAN+rVV10": 3.82}, "top_layer's_d_band_centre_from_the_Fermi_level_eV": {"RPBE": {"Fe": -1.15}}, "largest_Hirshfeld_moment_of_an_atom_muB": {"RPBE": 3.12, "r²SCAN+rVV10": 3.29}}, "free_atom": {"moment_muB": {"RPBE": 3.0, "r²SCAN+rVV10": 3.0}}, "run_times": ["r²SCAN+rVV10 relaxation of a bulk metal in the DFT code (1 atoms): 10 s on 8 vCPUs (AMD EPYC).", "r²SCAN+rVV10 relaxation of a clean slab (96 atoms): 678 s on 16 vCPUs (AMD EPYC).", "RPBE relaxation of a bulk metal in the DFT code (1 atoms): 7 s on 8 vCPUs (AMD EPYC).", "RPBE relaxation of a clean slab, 2 runs (96 atoms): 72 to 321 s each on 16 vCPUs (AMD EPYC).", "search for sites and paths on the learned potential PET-OMat-S v1.0.0 (97 atoms): 178 s on 8 vCPUs (Intel Xeon).", "RPBE single points that steer the search in the DFT code, 4 runs (97 atoms): 12 to 28 s each on one H100.", "search for sites and paths on the learned potential PET-OMat-S v1.0.0, corrected to the DFT points so far, 2 runs (97 atoms): 135 to 231 s each on 8 vCPUs (AMD EPYC, Intel Xeon).", "RPBE points that settle a minimum, and its search for lower states, in the DFT code, 2 runs (97 atoms): 40 to 52 s each on one H100.", "RPBE points that settle a saddle, and its search for lower states, in the DFT code, 2 runs (97 atoms): 46 to 68 s each on one H100.", "RPBE single point of a clean slab, with the search for lower states, in the DFT code (96 atoms): 370 s on 16 vCPUs (AMD EPYC).", "RPBE states of a free atom in the DFT code (1 atoms): 14 s on 8 vCPUs (AMD EPYC).", "RPBE single points for the adatom's vibrations in the DFT code, 2 runs (97 atoms): 30 to 32 s each on one H100.", "r²SCAN+rVV10 single point of a clean slab, with the search for lower states, in the DFT code (96 atoms): 722 s on 16 vCPUs (AMD EPYC).", "r²SCAN+rVV10 states of a free atom in the DFT code (1 atoms): 66 s on 8 vCPUs (AMD EPYC).", "r²SCAN+rVV10 points that settle a minimum, and its search for lower states, in the DFT code (97 atoms): 51 s on one H100.", "r²SCAN+rVV10 points that settle a saddle, and its search for lower states, in the DFT code, 2 runs (97 atoms): 66 to 71 s each on one H100."]}